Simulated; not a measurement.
{"formula": "Ag2CdSiSe3S", "space_group": "Cm", "property": "refractive index and optical absorption", "method": {"name": "r²SCAN+rVV10 by independent particles, moved to HSE06's gap, without excitons, local fields, phonons or spin–orbit coupling", "program": "dft", "known_error": "In our tests on 54 crystals with direct gaps over 1.2 eV, it missed the refractive index measured below the gap by 3% on average, while Abbe numbers were about a quarter too high, and absorption near the edge was often only half the measured."}, "notes": ["The onsets share the error of HSE06's gap. In our tests on 80 compounds of Cu or Ag, HSE06 missed the measured gap by 0.35 eV on average, and was usually too narrow.", "The remaining notes are on the crystal's structure and ground state.", "r²SCAN+rVV10 puts Cu's and Ag's filled d levels too high, so such a compound's gap is typically 0.6 to 1.1 eV too narrow, and can close."], "caution": "Some of these results are doubtful; see the notes after them.", "structure": {"cell": {"a": 8.05, "b": 8.15, "c": 7.134, "beta": 123.7}, "sites": [["Ag", "4b", 0, 0.2306, 0], ["Cd", "2a", 0.5129, 0, 0.4841], ["Si", "2a", 1.0122, 0, 0.4836], ["Se", "2a", 0.671, 0, 0.2409], ["Se", "4b", 0.1158, 0.222, 0.7178], ["S", "2a", 0.1263, 0, 0.2756]], "relaxed_in": "r²SCAN+rVV10", "starting_structure": "a calculated one from the Open Quantum Materials Database"}, "values": {"refractive_index_at_long_wavelengths": 2.55, "electronic_permittivity": 6.52, "refractive_index_at_589_nm": 2.79, "refractive_index_at_589_nm_by_polarisation": {"at 5° from a": 2.7, "along b": 2.77, "nearly perpendicular to the ab plane": 2.9}, "birefringence_at_long_wavelengths": 0.076, "birefringence_at_589_nm": 0.196, "abbe_number": null, "onset_of_direct_absorption_at_1_per_μm_eV": 1.72, "onset_above_band_gap_eV": 0.2, "onset_of_direct_absorption_at_10_per_μm_eV": 2.98, "direct_absorption_at_589_nm_per_μm": 2.8, "efficiency_of_an_ideal_solar_cell_0.5_μm_thick_by_direct_absorption_percent": 23.8}, "ground_state": {"method": "r²SCAN+rVV10", "program": "dft", "energy_above_hull_meV_per_atom": 43, "magnetic_order": "none"}, "notes_on_the_results": {"notes": ["Every transition is moved up by 0.61 eV, which makes the least direct gap 1.65 eV, as in HSE06. The band gap in HSE06 is 1.52 eV, and without phonons nothing is absorbed between the two.", "The transition across r²SCAN+rVV10's least direct gap, at Γ, is allowed: its Kane energy 2|p|²/m is 1.69 eV, as a mean over polarisations. Another strong transition lies only 0.04 eV higher, and isn't counted.", "Some polarisation reaches 1 per μm at 1.67 eV, and at 2.13 eV all of them do, a spread of 0.46 eV. The first polarisation lies at 10° from a and the last at 19° from c, 86° apart.", "Up to 9 eV, the mean ε₂, smoothed, has peaks of 9.2 at 5.4 eV and 7.3 at 7.5 eV.", "Light of 589 nm lies above the direct gap, so the index there is the real part of a complex one, which we haven't tested and which can change fast with the wavelength. The mean index rises by 0.0732 from 656 to 486 nm, for an Abbe number of 24.5, which doesn't count, since the crystal absorbs at or near those wavelengths.", "Sunlight (AM1.5G) offers 28.4 mA/cm² above the band gap of 1.52 eV, of which a film 500 nm thick on a mirror, with no reflection at its front, absorbs 21.3 by direct transitions. With only the radiative loss of a perfect absorber with that gap, a film's efficiency would be 23.8%."]}, "run_times": {"this_property": ["HSE06 single point with band energies (8 atoms, 75 k-points, bands at 2 k-points): 52 s on 16 vCPUs (AMD EPYC).", "r²SCAN+rVV10 single point with independent-particle optics, 2 runs (8 atoms, 180 k-points): 37 s (1 k-point for the optics, 13 empty bands) and 13 min (37 empty bands) on 4 vCPUs (AMD EPYC).", "Together these used 67 vCPU-minutes."]}}